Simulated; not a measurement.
{"formula": "CaRh4Zn8", "space_group": "I4/mmm", "property": "orbital make-up of the electronic states", "method": {"name": "r²SCAN, with Löwdin's projections of the states", "program": "our DFT code", "known_error": "In our tests on 61 crystals, our DFT code and VASP agreed within 0.05 eV on a centre and 1 point on a share nine times in ten, but another choice of orbitals often changes a share by 10 to 60% of itself, and typically moves a centre by 0.1 eV, or by 0.3 for an early metal's d and 0.7 for a metal's p."}, "notes": ["Our DFT code projects the states on free atoms' orbitals, made orthogonal by Löwdin's method, and our own script averages over energy, so counts and shares are approximate.", "A shell's centre is the mean energy of the middle 80% of its filled states, over all its element's atoms, and its marks are the means around their 10% and 90% points. Its count includes its share of the bonds, so a formally empty shell has one too.", "In our tests against measurement (in arXiv:1505.05245 and arXiv:2007.11150), r²SCAN put the d states of Zn and Cd 1.6 to 3.2 eV too high.", "Energies are from the Fermi level, and states are counted down to −12 eV, or −17 for Zn 3d. A shell may have gaps between its marks, so its centre is a mean and needn't be a level. Weight in a distant band can pull a mark far out, and the centre too.", "Densities of states are of both spins, and are converged to about 5%, except beside narrow peaks and in dips. Those at the Fermi level are averaged over about 0.1 eV, so beside a steep edge they take in its tail.", "The empty d shell of Ca is projected on for the shares, and not for the counts.", "The d shell of Ca is wide enough to take in part of the neighbours' states, so its weight at the Fermi level can be too high."], "caution": "Some of these results are doubtful; see the notes after them.", "structure": {"cell": {"a": 8.466, "c": 5.605}, "sites": [["Ca", "2a", 0, 0, 0], ["Rh", "8f", 0.25, 0.25, 0.25], ["Zn", "8i", 0.3323, 0, 0], ["Zn", "8j", 0.2702, 0.5, 0]], "relaxed_in": "r²SCAN", "starting_structure": "a calculated one from the Alexandria database"}, "values": {"filled_shells": {"Rh 4d": {"electrons_per_atom": 8.8, "centre_eV": -2.35, "lower_mark_eV": -4.7, "upper_mark_eV": -0.9}, "Zn 3d": {"electrons_per_atom": 10.0, "centre_eV": -7.34, "lower_mark_eV": -7.8, "upper_mark_eV": -6.8}}, "states_at_the_fermi_level_per_eV_per_atom": 0.32, "mean_states_per_eV_per_atom_in_ranges_from_the_fermi_level": {"−1.5 to 0 eV": 0.54, "−0.3 to 0 eV": 0.33, "0 to 0.3 eV": 0.28, "0 to 1.5 eV": 0.37}, "shares_at_the_fermi_level_percent": {"Rh 4d": 40, "Ca 3d": 8, "Zn 3d": 2, "the rest": 51}, "states_at_the_fermi_level_per_eV_per_atom_of_its_element": {"Ca 3d": 0.33, "Rh 4d": 0.41, "Zn 3d": 0.011}}, "ground_state": {"method": "r²SCAN", "program": "our DFT code", "energy_above_hull_meV_per_atom": 37, "magnetic_order": "none"}, "notes_on_the_results": {"notes": ["Within 1.5 eV of the Fermi level the density of states, per eV and atom and averaged over about 0.1 eV, is highest (0.83) at −0.90 eV. Within 1.5 eV of the Fermi level it is lowest (0.27) at +0.20 eV.", "The rest of the states lies in shells that aren't named, such as most elements' outer s, or in no orbital, as between the atoms. At the Fermi level it is so large that the named shells are a poor description. Most metals' empty p shells aren't projected on, so their neighbours' counts and shares take in part of that weight."]}, "run_times": {"this_property": ["Our DFT code, r²SCAN single point with density of states, 2 runs (13 atoms, 8×8×8 k-mesh, 14×14×14 k-mesh for the density of states): 30 s each on 16 vCPUs (AMD EPYC).", "Of these, the runs added for the analysis of the shells (methods run: r²SCAN) used 8.0 vCPU-minutes.", "Of these, the runs added for the analysis of the Fermi level (methods run: r²SCAN) used 8.0 vCPU-minutes.", "A calculation may also rest on runs that weren't added for it."]}}